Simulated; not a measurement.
{"formula": "InGa7N8", "space_group": "Cm", "property": "point defect", "of": {"defect": "Si on Ga's site", "site": ["Ga", "4b", 0.2498, 0.2524, 0.5026]}, "method": {"name": "r²SCAN supercell at one k-point, searched from several starting structures in PBEsol, corrected for its size, and set against HSE06's band edges", "program": "VASP 6.6.1, with our DFT code for the band edges and the permittivity, and pydefect 0.10.1 for the correction", "known_error": "Twenty donors' levels were 0.15 eV from measured ones on average, but the seven deeper than 0.1 eV were 0.4 off and the worst 1.4; formation energies were 0.5 eV off for Schottky and Frenkel pairs, nearly all in halides, and a like calculation of neutral oxygen vacancies was 0.8 eV off."}, "notes": ["Charges from +1 to −1 were calculated, in a supercell of 64 atoms whose images lie 10.0 Å apart. There, at one mean-value k-point, away from Γ, VASP relaxed ten defect structures with PBEsol, and then, with r²SCAN, the best at each charge that the defect held. A relaxation stops, often at its first step in the second functional, once it is predicted to gain under 4 meV more in the first or 8 meV in the second, and that gain is counted. One that runs out of steps may have up to 50 meV left. The size correction (after Kumagai and Oba) uses a static permittivity of 10.0 to 11.0 by axis. Of three sites it is on the one that is lowest at a charge of +1, by 0.17 and 0.29 eV in PBEsol. Its other charges were started only there, and on another site its levels may differ. Of the five sites that Ga has, only three were calculated.", "A DX centre isn't ruled out, since the search has missed that deep state of charge −1 in other such donors. Only the nearest neighbours are listed, so longer bonds may be left out. HSE06 often makes so wide a gap too narrow, by a few tenths of an eV or, in the widest, by over 2 eV, so levels may lie further from one edge or both than is given, and one just inside the true gap may be missed. The edges' error also passes into the formation energies of charged states, and of those with a shallow or localised carrier.", "The remaining notes are on the crystal's structure and ground state.", "The gap in r²SCAN is typically 20 to 30% too narrow, by our tests."], "caution": "Some of these results are doubtful; see the notes after them.", "values": {"host_band_gap_eV": 2.69, "stable_charges": [1, 0], "transition_levels": [{"charges": "+1/0", "above_valence_band_eV": 2.67, "below_conduction_band_eV": 0.02, "kind": "shallow donor"}], "formation_energy_with_fermi_level_at_valence_band_top_eV": {"+1": -1.77, "0": 0.9}, "formation_energy_with_fermi_level_in_mid_gap_eV": -0.43, "growth_for_these_energies": {"chemical_potentials_from_elements_at_0_K_eV": {"Si": -2.73, "Ga": -1.11}, "in_equilibrium_with": ["the phases into which the crystal would decompose, in its place", "elemental In", "solid GaN from the Materials Project", "solid Si₃N₄ from the Materials Project"]}}, "structure": {"cell": {"a": 10.509, "b": 6.455, "c": 7.669, "beta": 133.15}, "sites": [["In", "2a", 0, 0, 0], ["Ga", "2a", 0.0865, 0, 0.6668], ["Ga", "2a", 0.501, 0, 0.0054], ["Ga", "2a", 0.578, 0, 0.6665], ["Ga", "4b", 0.2498, 0.2524, 0.5026], ["Ga", "4b", 0.3363, 0.2496, 0.1729], ["N", "2a", 0.2018, 0, 0.0009], ["N", "2a", 0.2747, 0, 0.6686], ["N", "2a", 0.69, 0, 0.0039], ["N", "2a", 0.7544, 0, 0.6489], ["N", "4b", 0.0246, 0.2636, 0.1807], ["N", "4b", 0.4376, 0.2522, 0.5038]], "relaxed_in": "r²SCAN", "starting_structure": "an ordered model of a disordered alloy, made by putting other elements into a structure from the Materials Project or the Crystallography Open Database and relaxing it with the learned potential PET-OMat"}, "ground_state": {"method": "r²SCAN", "program": "our DFT code", "energy_above_hull_meV_per_atom": 30, "magnetic_order": "none"}, "notes_on_the_results": {"notes": ["Aligned by the mean electrostatic potential, HSE06's valence-band top lies 0.55 eV below r²SCAN's, and its conduction-band bottom 0.28 eV above r²SCAN's, whose gap is 1.87 eV with the supercell's settings. Unless it is said below, a deep level stays put while those edges move, so its depth changes by that edge's shift.", "The level (+1/0) is shallow: no deeper state of its electron was found by a search that began in PBEsol, and a hydrogen-like model with a calculated band mass of 0.17 free-electron masses binds it by roughly 0.022 eV.", "At a charge of +1, it has 4 N at 1.76 to 1.80 Å, where Ga had 4 N at 1.93 to 1.97 Å.", "By these energies the crystal can't form from N₂ at 1000 K and 1 bar (−1.03 eV for N), so, of the growths that its competing phases allow, the one that needs the least of that gas is taken, whether or not it is the best. These energies put the crystal 30 meV per atom above its competing phases of other formulas, which is within the functional's error, so it is taken as level with them, which narrows the chemical potentials' range or fixes them.", "With the Fermi level less than 1.77 eV above the valence-band top its energy is below zero, so it would form until it had pushed the Fermi level back."]}, "run_times": {"this_property": ["Our DFT code, r²SCAN single point (16 atoms, 45 k-points): 10 s on 4 vCPUs (AMD EPYC).", "Our DFT code, HSE06 single point (16 atoms, 45 k-points): 62 s on 16 vCPUs (AMD EPYC).", "Our DFT code, r²SCAN single point with band energies (16 atoms, 100 k-points, bands at 4 k-points): 15 s on 4 vCPUs (AMD EPYC).", "Our DFT code, r²SCAN DFPT Γ-point phonons, permittivity and Born charges with their ground state (16 atoms, 96 k-points, 336-point k-mesh for the density and further k-points of its own for the field's response): 2.1 min on 16 vCPUs (AMD EPYC).", "pydefect, finite-size charge corrections, 9 runs: 2 s each on 4 vCPUs (Intel Xeon), summing to 18 s.", "Its runs, timed or not, include those on the perfect crystal, and any on an element, but not those behind its hull of competing phases."]}}